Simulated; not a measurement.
{"formula": "Pb3MnBr6Cl2", "space_group": "C2/m", "property": "refractive index and optical absorption", "method": {"name": "r²SCAN+U+rVV10 by independent particles, moved to HSE06's gap, without excitons, local fields, phonons or spin–orbit coupling", "program": "dft", "known_error": "We have no test on magnets, and in our tests on 54 other crystals with direct gaps over 1.2 eV, it missed the refractive index measured below the gap by 3% on average."}, "notes": ["In a magnet one shift for all transitions is crude, and those within an ion's own shell, which colour many such crystals, are missing. If p, d or f levels of Pb form a band edge, spin–orbit coupling mixes them, which can brighten a weak or forbidden transition, though not one that parity forbids, and can shrink the spread between polarisations.", "Spin–orbit coupling, which is left out, narrows the band gap by an estimated 0.67 eV, and may move the onsets by as much. A solar cell's efficiency could be far from this one.", "The onsets share the error of HSE06's gap. In our tests on 44 magnetic insulators of 3d metals, HSE06 missed the measured gap, mostly an edge of absorption, by 0.7 eV on average, and was usually too wide.", "The remaining notes are on the crystal's structure and ground state.", "In our tests on five chlorides and bromides, the gap in r²SCAN with a U was up to 1.5 eV too narrow.", "With spin–orbit coupling a gap in r²SCAN+U+rVV10 is usually too narrow, so it needn't be nearer the real one than the gap without.", "r²SCAN+U+rVV10 can choose the wrong magnetic order, or give one to a crystal that really has none."], "values": {"refractive_index_at_long_wavelengths": 2.11, "electronic_permittivity": 4.46, "refractive_index_at_589_nm": 2.21, "refractive_index_at_589_nm_by_polarisation": {"at 24° from c": 2.15, "along b": 2.22, "at 21° from a": 2.26}, "birefringence_at_long_wavelengths": 0.092, "birefringence_at_589_nm": 0.11, "abbe_number": 16, "onset_of_direct_absorption_at_1_per_μm_eV": 3.93, "onset_above_band_gap_eV": 0.26, "onset_of_direct_absorption_at_10_per_μm_eV": 4.21, "direct_absorption_at_589_nm_per_μm": 0, "efficiency_of_an_ideal_solar_cell_0.5_μm_thick_by_direct_absorption_percent": 0.1}, "structure": {"cell": {"a": 14.633, "b": 8.382, "c": 6.364, "beta": 92.36}, "sites": [["Pb", "2a", 0, 0, 0], ["Pb", "4f", 0.25, 0.25, 0.5], ["Mn", "2d", 0, 0.5, 0.5], ["Br", "4i", 0.3556, 0, 0.7498], ["Br", "8j", 0.0793, 0.2686, 0.7456], ["Cl", "4i", 0.173, 0, 0.2338]], "relaxed_in": "r²SCAN+U+rVV10 (U = 1.7 eV on Mn)", "starting_structure": "a calculated one from the Alexandria database"}, "ground_state": {"method": "r²SCAN+U+rVV10", "program": "dft", "energy_above_hull_meV_per_atom": 69, "magnetic_order": "antiferromagnetic"}, "notes_on_the_results": {"notes": ["Every transition is moved up by 0.47 eV, which makes the least direct gap 3.81 eV, as in HSE06. The band gap in HSE06 is 3.67 eV, and without phonons nothing is absorbed between the two.", "The transition across r²SCAN+U+rVV10's least direct gap is forbidden or nearly so: its Kane energy 2|p|²/m is under 0.01 eV. The first transition at that point whose mean Kane energy is 1 eV or more lies 0.56 eV higher.", "Some polarisation reaches 1 per μm at 3.91 eV, and at 4.05 eV all of them do, a spread of 0.14 eV. The first polarisation lies perpendicular to the ab plane and the last along b, 90° apart.", "Up to 11 eV, the mean ε₂, smoothed by 0.1 eV, has a peak of 8.1 at 5.7 eV."]}, "run_times": {"this_property": ["HSE06 single point with band energies (24 atoms, 12 k-points, bands at 4 k-points, spin-polarised): 60 s on 32 vCPUs (Intel Xeon).", "PBEsol+U single point (24 atoms, 4 k-points, spin-polarised): 16 s on 4 vCPUs (Intel Xeon).", "HSE06 single point (24 atoms, 12 k-points, spin-polarised): 27 s on 32 vCPUs (Intel Xeon).", "r²SCAN+U+rVV10 single point with independent-particle optics (24 atoms, 72 k-points, 257 bands, k·p interpolation between the k-points, spin-polarised): 4.0 min on 16 vCPUs (Intel Xeon).", "r²SCAN+U+rVV10 single point with independent-particle optics (24 atoms, 72 k-points, 1 k-point for the optics, 65 empty bands, spin-polarised): 93 s on 16 vCPUs (Intel Xeon).", "Together these used 2.3 vCPU-hours."]}}